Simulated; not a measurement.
{"reaction": "Cu(nacnac)(CNMe) → Cu(nacnac) + CNMe", "what": "Loss of CNMe from (N,N'-dimethyl-2,4-pentanediiminato)(methyl isocyanide)copper as a neutral molecule, in the gas", "ligands": {"nacnac": "N,N'-dimethyl-2,4-pentanediiminato", "CNMe": "methyl isocyanide"}, "about": "Each species is calculated as one uncharged molecule in vacuum, in its lowest form found, whatever its form in a real solid, liquid or vapour. Molecules are chosen to fill series, and some have never been made.", "series": ["Loss of L from Cu(nacnac)L as a neutral molecule, in the gas", "Loss of CNMe from Cu(CNMe)Z as a neutral molecule, in the gas"], "method": {"program": "The DFT code, in Gaussian basis sets, with all electrons and scalar relativity (X2C).", "structures": "Shapes, conformers and spins were searched with the learned potential OrbMol-v2. The lowest few of each spin were then relaxed in PBE0-D3(BJ), which also gave the harmonic vibrations. That used x2c-TZVPPall on C and H, and the energies' basis on other atoms.", "energies": "Single points on those structures, each with a search for lower electronic states, in x2c-TZVPPall (quadruple zeta from K on) with added diffuse functions, and with no counterpoise correction. Open shells are unrestricted, and so is a singlet where that lowers it. Each species has the spin that is lowest in ωB97M-V, which is the main method. ωB97M(2) is a double hybrid. Its second-order term can fail badly for a partly filled d shell, above all in the first row.", "CCSD(T)": "On restricted Hartree–Fock orbitals, in x2c-TZVPPall, plus MP2's change on going to x2c-QZVPPall with added diffuse functions. Hf to Hg instead have cc-pwCVTZ-PP and cc-pwCVQZ-PP, with core potentials. The valence is correlated, with any shells just under it, and the rest is frozen. It isn't extrapolated to a complete basis.", "thermal_terms": "An ideal gas at 1 bar, of rigid rotors with PBE0-D3(BJ)'s unscaled harmonic vibrations. The entropy of modes under about 100 cm⁻¹ is damped by Grimme's formula. Only one conformer counts, so entropies and free energies of floppy molecules are rough. All the methods share these terms, and the spin–orbit shift.", "charges_and_bond_orders": "Intrinsic charges and spin populations come from the DFT code's own form of intrinsic atomic orbitals, and bond orders are Wiberg–Mayer indices in similar orbitals.", "spin_orbit_coupling": "Only degenerate radicals' first-order lowering is counted, from their PBE0 orbitals, or for a free atom from the DFT code's built-in PBE atom."}, "check_against_measurements": "On 25 measured binding enthalpies of neutral ligands (mostly CO on transition metals, and amines and ethers on group 13), ωB97M-V is off by a mean of 13 kJ/mol (12%), and misses the marks that were set beforehand. Its changes between like molecules are 52% off, and 23 of the 27 clear ones have the right sign. The other methods' mean errors are PBE0-D3(BJ) 14% (a miss), r²SCAN-D4 17% (a miss), ωB97M(2) 27% (a miss), CCSD(T) 9.9% on 18. CCSD(T)'s leaves out 2 cases with a free Cu atom or opposed spins, withheld by a rule made after this check showed that such values can be far off.", "check_of_the_search": "Of 139 random reactions that were searched again, with 2.5 times the effort and other random starts, 0 of 263 species and 2 of 32 saddles came out over 4 kJ/mol lower. The largest fall in a barrier was 41 kJ/mol (13%). The reaction enthalpies moved by a mean of 0.1 kJ/mol (0.04%). That leaves out 1 whose repeat hadn't ended.", "products_less_reactants": {"enthalpy_at_298_K_kJ_per_mol": {"ωB97M-V": 129.5, "PBE0-D3(BJ)": 148.3, "r²SCAN-D4": 178.0, "ωB97M(2)": 160.1, "CCSD(T)": 138.2}, "agreement": "The 5 values agree on its sign. They span 49 kJ/mol, or 37% of ωB97M-V's.", "its_parts_kJ_per_mol": {"ωB97M-V electronic energy": 135.5, "spin–orbit shift": 0.0, "PBE0-D3(BJ) zero-point energy": -5.0, "heating to 298 K": -1.0}, "PBE0-D3(BJ)_entropy_at_298_K_J_per_mol_K": 139, "ωB97M-V_Gibbs_energy_at_1_bar_kJ_per_mol": {"298 K": 88, "500 K": 57, "700 K": 26}, "D3(BJ)_dispersion's_part_of_PBE0's_value_kJ_per_mol": 8.6}, "the_broken_bond_in_PBE0-D3(BJ)": {"ligand": "CNMe", "distances_Å": {"Cu–C": 1.796}, "bond_order": 0.65, "relaxed_force_constant_N_per_m": 243, "ligand's_intrinsic_charge_e": -0.09, "ligand's_Bader_charge_e": -0.05, "electronic_energy_to_part_the_unrelaxed_fragments_kJ_per_mol": 189, "their_relaxation_afterwards_kJ_per_mol": {"the rest": -35, "the ligand": 0}}, "ceilings_on_the_rate": {"method": "A rough ceiling, as no path was searched: the equilibrium constant, times the rate at which the two products would rejoin if every collision of hard spheres 5 Å across did so, and at most kT/h. A barrier to rejoining, a change of spin or the need to line up makes the real rate lower, perhaps by powers of ten. It's the forward rate alone, in the high-pressure limit, so a small molecule at a reactor's pressure can be far slower, and a surface far faster. The rates aren't checked against measurements, and an error of 10 kJ/mol changes one 8-fold at 300 °C. The methods share their entropies, whose error can be tenfold too, and isn't in the spread.", "200 °C": {"log10_of_the_rate_per_s": {"ωB97M-V": 3.1, "PBE0-D3(BJ)": 1.0, "r²SCAN-D4": -2.3, "ωB97M(2)": -0.3, "CCSD(T)": 2.1}, "spread_across_methods_in_powers_of_ten": 5.4, "in_ωB97M-V": {"set_by": "the products' parting", "ΔH_kJ_per_mol": 127, "log10_of_the_prefactor_of_exp(−ΔH/RT)_per_s": 17.1}}, "300 °C": {"log10_of_the_rate_per_s": {"ωB97M-V": 5.6, "PBE0-D3(BJ)": 3.9, "r²SCAN-D4": 1.2, "ωB97M(2)": 2.8, "CCSD(T)": 4.8}, "spread_across_methods_in_powers_of_ten": 4.4, "in_ωB97M-V": {"set_by": "the products' parting", "ΔH_kJ_per_mol": 126, "log10_of_the_prefactor_of_exp(−ΔH/RT)_per_s": 17.1}}, "400 °C": {"log10_of_the_rate_per_s": {"ωB97M-V": 7.4, "PBE0-D3(BJ)": 5.9, "r²SCAN-D4": 3.6, "ωB97M(2)": 5.0, "CCSD(T)": 6.7}, "spread_across_methods_in_powers_of_ten": 3.8, "in_ωB97M-V": {"set_by": "the products' parting", "ΔH_kJ_per_mol": 124, "log10_of_the_prefactor_of_exp(−ΔH/RT)_per_s": 17.0}}}, "species": [{"species": "Cu(nacnac)(CNMe)", "name": "(N,N'-dimethyl-2,4-pentanediiminato)(methyl isocyanide)copper", "formula": "C9H16CuN3", "spin": "singlet", "starts_relaxed": {"by the learned potential": 48, "by DFT, until clearly higher": 1}, "in_PBE0-D3(BJ)": {"bonds_to_the_centre": [{"ligand": "nacnac", "count": 1, "binds": "by 2 of its 2 possible donor atoms", "distances_Å": {"Cu–N": [1.932, 1.932]}, "sum_of_those_bonds'_orders": 0.53, "ligand's_intrinsic_charge_e": -0.7}, {"ligand": "CNMe", "count": 1, "distances_Å": {"Cu–C": 1.796}, "bond_order": 0.65, "relaxed_force_constant_N_per_m": 243, "ligand's_intrinsic_charge_e": -0.09}], "angles_degrees": {"C–Cu–N": [130], "N–Cu–N": [100]}, "centre's_charge_e": {"intrinsic": 0.78, "Bader": 0.66}, "dipole_moment_D": 4.62, "highest_filled_level_eV": -4.77, "orbital_gap_eV": 4.36, "zero_point_energy_kJ_per_mol": 632.7, "entropy_at_298_K_J_per_mol_K": 545, "strongest_harmonic_infrared_bands_[cm⁻¹,km/mol]": [[1540, 396], [1583, 267], [1618, 263], [2261, 1118], [2992, 216]], "atoms_Å": "Cu 0.000 0.000 0.000; C 4.036 -1.046 0.879; C 2.647 -0.466 0.940; N 1.792 -0.722 -0.031; C 2.235 -1.560 -1.126; C 2.358 0.326 2.061; C 1.172 0.994 2.398; C 1.191 1.769 3.688; N 0.074 0.977 1.665; C -1.075 1.715 2.144; H 4.622 -0.746 1.744; H 4.004 -2.137 0.845; H 4.559 -0.717 -0.022; H 3.088 -1.131 -1.666; H 1.421 -1.676 -1.838; H 2.532 -2.563 -0.795; H 3.168 0.439 2.767; H 2.160 1.689 4.177; H 0.980 2.827 3.514; H 0.426 1.403 4.378; H -0.873 2.789 2.248; H -1.892 1.603 1.434; H -1.431 1.356 3.117; C -1.342 -0.184 -1.180; N -2.211 -0.304 -1.949; C -3.260 -0.449 -2.872; H -4.222 -0.323 -2.373; H -3.225 -1.439 -3.329; H -3.169 0.303 -3.656"}}, {"species": "Cu(nacnac)", "name": "(N,N'-dimethyl-2,4-pentanediiminato)copper", "formula": "C7H13CuN2", "spin": "singlet", "spins_tried": ["singlet", "triplet"], "starts_relaxed": {"by the learned potential": 30, "by DFT, until clearly higher": 2}, "in_PBE0-D3(BJ)": {"bonds_to_the_centre": [{"ligand": "nacnac", "count": 1, "binds": "by 2 of its 2 possible donor atoms", "distances_Å": {"Cu–N": [1.844, 1.844]}, "sum_of_those_bonds'_orders": 0.78, "ligand's_intrinsic_charge_e": -0.63}], "angles_degrees": {"N–Cu–N": [121]}, "centre's_charge_e": {"intrinsic": 0.63, "Bader": 0.57}, "dipole_moment_D": 0.06, "highest_filled_level_eV": -5.25, "orbital_gap_eV": 4.65, "zero_point_energy_kJ_per_mol": 508.7, "entropy_at_298_K_J_per_mol_K": 439, "strongest_harmonic_infrared_bands_[cm⁻¹,km/mol]": [[1423, 343], [1466, 114], [1525, 462], [1578, 174], [3004, 186]], "atoms_Å": "Cu 0.000 0.000 0.000; C 2.322 -3.266 -0.296; C 1.649 -1.921 -0.370; N 0.532 -1.735 0.327; C 0.001 -2.812 1.128; C 2.284 -0.961 -1.193; C 2.008 0.382 -1.539; C 2.992 1.030 -2.477; N 0.975 1.101 -1.113; C 0.823 2.468 -1.553; H 3.222 -3.290 -0.906; H 2.598 -3.509 0.734; H 1.652 -4.058 -0.639; H -0.253 -3.693 0.528; H -0.909 -2.476 1.620; H 0.700 -3.136 1.908; H 3.182 -1.339 -1.662; H 3.786 0.341 -2.751; H 2.496 1.366 -3.391; H 3.444 1.914 -2.019; H 0.716 2.547 -2.641; H -0.072 2.892 -1.103; H 1.672 3.097 -1.261"}}, {"species": "CNMe", "name": "methyl isocyanide", "formula": "C2H3N", "smiles": "[C-]#[N+]C", "spin": "singlet"}], "run_times": ["search over shapes, conformers and spins, with the learned potential OrbMol-v2, 3 runs (6 to 29 atoms): 15 to 221 s each on 4 vCPUs (AMD EPYC, Intel Xeon).", "PBE0-D3(BJ) relaxations and vibrations, in the DFT code (29 atoms): 221 s on 16 vCPUs (AMD EPYC).", "single points in four functionals, with PBE0's charges and bond orders, in the DFT code (29 atoms): 145 s on 16 vCPUs (AMD EPYC).", "PBE0-D3(BJ) relaxations and vibrations, in the DFT code (23 atoms): 264 s on 8 vCPUs (AMD EPYC).", "single points in four functionals, with PBE0's charges and bond orders, in the DFT code (23 atoms): 168 s on 8 vCPUs (AMD EPYC).", "PBE0-D3(BJ) relaxations and vibrations, in the DFT code (6 atoms): 20 s on 4 vCPUs (AMD EPYC).", "single points in four functionals, with PBE0's charges and bond orders, in the DFT code (6 atoms): 32 s on 4 vCPUs (AMD EPYC).", "CCSD(T) in a triple-zeta basis, and MP2 in a quadruple-zeta one, in the DFT code, 2 runs (23 to 29 atoms): 33 to 75 s each on one H200.", "CCSD(T) in a triple-zeta basis, and MP2 in a quadruple-zeta one, in the DFT code (6 atoms): 10 s on 4 vCPUs (AMD EPYC).", "PBE0-D3(BJ) single points of the two unrelaxed fragments, in the DFT code (23 atoms): 49 s on 8 vCPUs (AMD EPYC)."]}